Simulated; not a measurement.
{"formula": "Y3Au2Ga7", "space_group": "Cmmm", "property": "plasma frequency and Fermi velocity", "method": {"name": "r²SCAN", "program": "The DFT code and BoltzTraP2 26.3.1", "known_error": "In our tests on 28 metals, its plasma frequencies missed the measured ones by 13% in the median and were mostly too high, most of all in the magnets Fe and FeSn, at 1.7 and 2.6 times the measured."}, "notes": ["BoltzTraP2 interpolated the bands from 1116 irreducible k-points. The sums over the Fermi surface are at 300 K, without spin–orbit coupling. The plasma frequency is Drude's, unscreened. All electrons are taken to have one mean free path λ, which isn't calculated. Correlations that make electrons heavier are left out."], "values": {"plasma_frequency_eV": 4.52, "rms_fermi_velocity_1e5_m_per_s": 6.22, "resistivity_times_mean_free_path_1e-16_ohm_m2": 16.2, "lowest_plasma_frequency_eV": 2.76, "highest_plasma_frequency_eV": 5.24, "resistivity_times_mean_free_path_along_best_axis_1e-16_ohm_m2": 12.3, "resistivity_times_mean_free_path_along_worst_axis_1e-16_ohm_m2": 37.1}, "structure": {"cell": {"a": 4.203, "b": 26.902, "c": 4.206}, "sites": [["Y", "2a", 0, 0, 0], ["Y", "4j", 0, 0.3155, 0.5], ["Au", "4i", 0, 0.135, 0], ["Ga", "2c", 0.5, 0, 0.5], ["Ga", "4i", 0, 0.227, 0], ["Ga", "4i", 0, 0.4199, 0], ["Ga", "4j", 0, 0.0801, 0.5]], "relaxed_in": "r²SCAN", "starting_structure": "a calculated one from the Alexandria database"}, "ground_state": {"method": "r²SCAN", "program": "dft", "energy_above_hull_meV_per_atom": 46, "magnetic_order": "none"}, "notes_on_the_results": {"notes": ["The plasma frequency is 5.24 eV along a, 5.12 along c and 2.76 along b, with a root mean square of 4.52. On their own k-mesh, these sums have 0.40 states per eV and atom at the Fermi level.", "The resistivity times λ is 12.3 × 10⁻¹⁶ Ω m² along a, 13.0 along c and 37.1 along b, with a harmonic mean of 16.2."]}, "run_times": {"this_property": ["r²SCAN single point with band energies, 7 runs (12 atoms, 200 k-points): from 12 s (bands at 85 k-points) to 45 s (bands at 1,116 k-points) on 16 vCPUs (AMD EPYC), summing to 2.9 min.", "BoltzTraP2, band interpolation and Boltzmann transport, 4 runs (12 atoms, 6 bands): from 5 s (85 irreducible k-points) to 9 s (1,116 irreducible k-points) on 4 vCPUs (Intel Xeon), summing to 25 s.", "Together these used 48 vCPU-minutes."]}}